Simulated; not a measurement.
{"formula": "Li7CrN4", "space_group": "P4_2/nmc", "property": "electric field gradients and quadrupole couplings", "method": {"name": "r²SCAN", "program": "dft", "known_error": "In our tests on 74 crystals, none a known magnet or with a U, 83 quadrupole couplings lay typically 10% from the measured ones, but small ones can be far off, and in four salts with nearly degenerate d orbitals Fe's Mössbauer splittings were mostly 1.6 to 3 times too large."}, "notes": ["The gradients are for atoms at rest. Vzz is the tensor's principal value of largest size. A coupling is the size of eQVzz/h, for the isotope's tabulated quadrupole moment Q (Stone, IAEA, INDC(NDS)-0833, 2021). A site's number counts its element's sites in the structure's order.", "The gradients are those of the magnetic state, whose order, uneven filling of the orbitals or slight distortion can give a site a gradient or an asymmetry that the structure's symmetry forbids. Where it makes a site's atoms differ, the largest is given. An NQR line leaves out the hyperfine field of that order, which would split it.", "The remaining notes are on the crystal's structure and ground state.", "r²SCAN can choose the wrong magnetic order, or give one to a crystal that really has none."], "caution": "The crystal's structure or ground state is in some doubt; see the notes after the results.", "structure": {"origin_choice": 2, "cell": {"a": 6.687, "c": 4.804}, "sites": [["Li", "2a", 0.75, 0.25, 0.75], ["Li", "4d", 0.25, 0.25, 0.1599], ["Li", "8f", 0.0128, 0.9872, 0.25], ["Cr", "2b", 0.75, 0.25, 0.25], ["N", "8g", 0.25, 0.524, 0.9571]], "relaxed_in": "r²SCAN", "starting_structure": "a guess, made by putting other elements into another crystal's structure, and relaxing or resizing it with learned potentials"}, "values": {"sites": {"Li1": {"Vzz_1e21_V_per_m2": -0.134, "asymmetry": 0.0, "isotope": "7Li", "quadrupole_coupling_size_MHz": 0.13, "highest_NQR_line_MHz": 0.065}, "Li2": {"Vzz_1e21_V_per_m2": -0.136, "asymmetry": 0.03, "isotope": "7Li", "quadrupole_coupling_size_MHz": 0.132, "highest_NQR_line_MHz": 0.066}, "Li3": {"Vzz_1e21_V_per_m2": 0.064, "asymmetry": 0.22, "isotope": "7Li", "quadrupole_coupling_size_MHz": 0.062, "highest_NQR_line_MHz": 0.031}, "Cr": {"Vzz_1e21_V_per_m2": -6.91, "asymmetry": 0.0, "isotope": "53Cr", "quadrupole_coupling_size_MHz": 25.1, "highest_NQR_line_MHz": 12.5}, "N": {"Vzz_1e21_V_per_m2": -0.98, "asymmetry": 0.09, "Vzz_axis": "at 79° to its shortest bond (to Cr)", "isotope": "14N", "quadrupole_coupling_size_MHz": 0.487, "highest_NQR_line_MHz": 0.376}}}, "ground_state": {"method": "r²SCAN", "program": "dft", "energy_above_hull_meV_per_atom": 0, "magnetic_order": "antiferromagnetic"}, "notes_on_the_results": {"notes": ["Among the atoms of N, Vzz lies along 4 different directions.", "By Löwdin's projections, N's p orbital along the axis of Vzz holds 1.61 electrons, and the two across it 1.51 each on average. These counts move charge from anions to cations, so they compare only between sites with like neighbours, and to about 0.03 electron. In our tests an imbalance of under 0.2 electron followed the gradient poorly.", "The remaining notes are on the crystal's structure and ground state.", "Calculated moments can open a gap as narrow as this crystal's in one that is really a metal, as r²SCAN's do in TaSe₂, though a real gap may also be wider."]}, "run_times": {"this_property": ["r²SCAN single point with electric field gradients, 2 runs (24 atoms, spin-polarised): 34 s (882 k-points) and 75 s (432 k-points) on 16 vCPUs.", "r²SCAN single point (24 atoms, 432 k-points, spin-polarised): 23 s on 16 vCPUs (AMD EPYC).", "Together these used 35 vCPU-minutes."]}}